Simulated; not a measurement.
{"series": "F at the O vacancy of amorphous SiO₂ in a stack of amorphous SiO₂ on amorphous InGaZnO₄, by its depth at interface 1, amorphous InGaZnO₄ under amorphous SiO₂", "what_changes": "its depth, and with it the local bonds and strain, which differ from site to site", "about": "These values are gathered from the members' own records, and the series may have further members that aren't given here. A pair of members is compared in the methods that have both. The methods disagree on it if two put it in opposite orders, each by more than any stated margin, and it's otherwise too close to tell if one is within that margin. Signs are counted likewise. A percentage is null where the mean size is within the margin. Agreement between methods doesn't show that they're right.", "quantities": [{"quantity": "the binding energy against the free atoms or radicals, in eV, with the Fermi level at mid-gap in amorphous InGaZnO₄", "methods_and_checks": ["Plane-wave PAW DFT, with waves that fade out about a cutoff of 510 eV and end at 561, the one k-point (¼, ¼, ¼) and 0.01 eV of Gaussian smearing. The meta-GGA r²SCAN and the screened hybrid HSE06 each relaxed all the atoms, at a fixed lattice. The learned potential PET-MAD proposed the forms. Each defect is in its lowest held charge, and a group such as OH is whole unless a note says otherwise. A layer's band edges are calculated apart, in the same functional on a k-mesh, and lined up by the potential at its inner atoms. They are the bulk material's, and lack a thin layer's confinement, though a monolayer's are those of the lone sheet. A crystal's have r²SCAN's shift from spin–orbit coupling, which nothing else has, and a glass's lie in the tails of its bands. Against 10 measured activation energies of H₂'s reaction with dangling bonds and of the H's loss, with zero-point terms, HSE06 was 0.35 eV off on average (16% of their size). That missed our marks, but beat predicting no change between like cases. The others' mean misses were: HISS 0.36 eV (17%), r²SCAN 0.39 eV (18%). At the Si and Ge of a channel, its barriers counted from H₂ in the gas were on average 0.33 eV too low (21%), and its energies to free an H atom 0.48 eV too high (18%). Some of the measured barriers count from H₂ dissolved in the oxide, which could move that first error by 0.1 eV (6%) either way. Those are all in Si, SiGe, SiC or SiO₂, and no other material's, passivant's or step's energy was checked. r²SCAN's anharmonic X–H stretches were on average 2.6% from 12 measured ones, some of them on free surfaces. That failed our check, as it did no better between like cases than predicting no change. Against 10 measured levels of dangling bonds at Si and SiC under SiO₂, HSE06 was 0.58 eV off on average (28% of the gap). That failed our check, as it did no better between like cases than predicting no change. On Si its +1/0 levels were on average 0.31 eV too low (28%), and its 0/−1 levels 0.13 eV too high (12%). On SiC those of a C adatom over a second-layer C, which may not be the measured centre, were 2.01 eV too high (62%). Against 46 measured levels of main-group defects in bulk crystals, placed in the middle of such stacks' channels, HSE06 gave a value for 43, and was 0.13 eV off on average (7% of the gap). That missed our marks, but beat predicting no change between like cases. Against 24 measured levels of transition metals placed likewise, HSE06 was 0.18 eV off on average (13% of the gap). That passed our check. Against 9 measured levels in insulators, which are less surely assigned, HSE06 gave a value for 7, and was 0.54 eV off on average (8% of the insulator's calculated gap), mostly too low. That missed our marks, but beat predicting no change between like cases. Against 36 measured valence offsets at insulators, HSE06 was 0.73 eV off on average (36% of their size), mostly too low. That missed our marks, but beat predicting no change between like cases. HSE06's isotropic hyperfine couplings were a median of 22% from 9 measured ones. That missed our marks, but beat predicting no change between like cases. For amorphous SiO₂ on amorphous InGaZnO₄, the HSE06 barrier for holes from amorphous InGaZnO₄ into amorphous SiO₂, as a mean over its interfaces, is 0.81 eV (51%) under one laboratory's measurement."], "members": [{"member": "at a depth of -0.8 Å (O176, which was bonded to one Ga, one In and one Si)", "note": "At mid-gap HSE06 has the charge +2 when bare, and +1 with the passivant.", "HSE06": 4.35, "r²SCAN": 5.07}, {"member": "at a depth of 0.3 Å (O207, which was bonded to one In, one Si and one Zn)", "note": "At mid-gap HSE06 has the charge +2 when bare, and +1 with the passivant. Bare: In r²SCAN charge +2 lies 1.06 eV lower, by its relaxation alone, once the defect has moved to a site nearby, which isn't counted here.", "HSE06": 4.84, "HISS": 4.93, "r²SCAN": 5.57}, {"member": "at a depth of 1.6 Å (O105, which was bonded to two Si and one Zn)", "note": "At mid-gap HSE06 has the charge +2 when bare, and +1 with the passivant. Bare: In r²SCAN charge +1 lies 1.33 eV lower, by its relaxation alone, once the defect has moved to a site nearby, which isn't counted here. With the passivant: In charge +1 the atoms ended in different forms in HSE06 and r²SCAN, so part of their difference is one of structure. With the passivant: In HSE06's charge +1 the stack has rebonded well beyond the defect, and an atom over 5 Å away has moved by over 1 Å. Its energy and levels include that rearrangement.", "r²SCAN": 4.75}, {"member": "at a depth of 5.6 Å (O238, which was bonded to two Si)", "note": "At mid-gap HSE06 has the charge +2 when bare, and +1 with the passivant. "}]}, {"quantity": "the energy that passivation takes up, in eV, with atoms exchanged with their elements and the Fermi level at mid-gap in amorphous InGaZnO₄", "methods_and_checks": ["Plane-wave PAW DFT, with waves that fade out about a cutoff of 510 eV and end at 561, the one k-point (¼, ¼, ¼) and 0.01 eV of Gaussian smearing. The meta-GGA r²SCAN and the screened hybrid HSE06 each relaxed all the atoms, at a fixed lattice. The learned potential PET-MAD proposed the forms. Each defect is in its lowest held charge, and a group such as OH is whole unless a note says otherwise. A layer's band edges are calculated apart, in the same functional on a k-mesh, and lined up by the potential at its inner atoms. They are the bulk material's, and lack a thin layer's confinement, though a monolayer's are those of the lone sheet. A crystal's have r²SCAN's shift from spin–orbit coupling, which nothing else has, and a glass's lie in the tails of its bands. Against 10 measured activation energies of H₂'s reaction with dangling bonds and of the H's loss, with zero-point terms, HSE06 was 0.35 eV off on average (16% of their size). That missed our marks, but beat predicting no change between like cases. The others' mean misses were: HISS 0.36 eV (17%), r²SCAN 0.39 eV (18%). At the Si and Ge of a channel, its barriers counted from H₂ in the gas were on average 0.33 eV too low (21%), and its energies to free an H atom 0.48 eV too high (18%). Some of the measured barriers count from H₂ dissolved in the oxide, which could move that first error by 0.1 eV (6%) either way. Those are all in Si, SiGe, SiC or SiO₂, and no other material's, passivant's or step's energy was checked. r²SCAN's anharmonic X–H stretches were on average 2.6% from 12 measured ones, some of them on free surfaces. That failed our check, as it did no better between like cases than predicting no change. Against 10 measured levels of dangling bonds at Si and SiC under SiO₂, HSE06 was 0.58 eV off on average (28% of the gap). That failed our check, as it did no better between like cases than predicting no change. On Si its +1/0 levels were on average 0.31 eV too low (28%), and its 0/−1 levels 0.13 eV too high (12%). On SiC those of a C adatom over a second-layer C, which may not be the measured centre, were 2.01 eV too high (62%). Against 46 measured levels of main-group defects in bulk crystals, placed in the middle of such stacks' channels, HSE06 gave a value for 43, and was 0.13 eV off on average (7% of the gap). That missed our marks, but beat predicting no change between like cases. Against 24 measured levels of transition metals placed likewise, HSE06 was 0.18 eV off on average (13% of the gap). That passed our check. Against 9 measured levels in insulators, which are less surely assigned, HSE06 gave a value for 7, and was 0.54 eV off on average (8% of the insulator's calculated gap), mostly too low. That missed our marks, but beat predicting no change between like cases. Against 36 measured valence offsets at insulators, HSE06 was 0.73 eV off on average (36% of their size), mostly too low. That missed our marks, but beat predicting no change between like cases. HSE06's isotropic hyperfine couplings were a median of 22% from 9 measured ones. That missed our marks, but beat predicting no change between like cases. For amorphous SiO₂ on amorphous InGaZnO₄, the HSE06 barrier for holes from amorphous InGaZnO₄ into amorphous SiO₂, as a mean over its interfaces, is 0.81 eV (51%) under one laboratory's measurement."], "members": [{"member": "at a depth of -0.8 Å (O176, which was bonded to one Ga, one In and one Si)", "note": "At mid-gap HSE06 has the charge +2 when bare, and +1 with the passivant.", "HSE06": -3.58, "HISS": -3.66, "r²SCAN": -4.21}, {"member": "at a depth of 0.3 Å (O207, which was bonded to one In, one Si and one Zn)", "note": "At mid-gap HSE06 has the charge +2 when bare, and +1 with the passivant. Bare: In r²SCAN charge +2 lies 1.06 eV lower, by its relaxation alone, once the defect has moved to a site nearby, which isn't counted here.", "HSE06": -4.06, "HISS": -4.28, "r²SCAN": -4.72}, {"member": "at a depth of 1.6 Å (O105, which was bonded to two Si and one Zn)", "note": "At mid-gap HSE06 has the charge +2 when bare, and +1 with the passivant. Bare: In r²SCAN charge +1 lies 1.33 eV lower, by its relaxation alone, once the defect has moved to a site nearby, which isn't counted here. With the passivant: In charge +1 the atoms ended in different forms in HSE06 and r²SCAN, so part of their difference is one of structure. With the passivant: In HSE06's charge +1 the stack has rebonded well beyond the defect, and an atom over 5 Å away has moved by over 1 Å. Its energy and levels include that rearrangement.", "r²SCAN": -3.89}, {"member": "at a depth of 5.6 Å (O238, which was bonded to two Si)", "note": "At mid-gap HSE06 has the charge +2 when bare, and +1 with the passivant. "}]}]}